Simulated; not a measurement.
{"formula": "Ca5NbN4F2", "space_group": "Amm2", "property": "refractive index and optical absorption", "method": {"name": "r²SCAN by independent particles, moved to HSE06's gap, without excitons, local fields, phonons or spin–orbit coupling", "program": "dft", "known_error": "We have no test on magnets, and in our tests on 54 other crystals with direct gaps over 1.2 eV, it missed the refractive index measured below the gap by 3% on average."}, "notes": ["In a magnet one shift for all transitions is crude, and those within an ion's own shell, which colour many such crystals, are missing.", "The onsets share the error of HSE06's gap. We have no test on such magnets, and in our tests on 44 magnetic insulators of 3d metals HSE06 missed the measured gap by 0.7 eV on average.", "The remaining notes are on the crystal's structure and ground state.", "r²SCAN can choose the wrong magnetic order, or give one to a crystal that really has none."], "caution": "Some of these results are doubtful; see the notes after them.", "values": {"refractive_index_at_long_wavelengths": 2.44, "electronic_permittivity": 5.98, "refractive_index_at_589_nm": 1.86, "refractive_index_at_589_nm_by_polarisation": {"along a": 1.08, "along b": 2.25, "along c": 2.25}, "birefringence_at_long_wavelengths": 0.3, "birefringence_at_589_nm": 1.164, "abbe_number": null, "onset_of_direct_absorption_at_1_per_μm_eV": 1.22, "onset_above_band_gap_eV": 0.23, "onset_of_direct_absorption_at_10_per_μm_eV": 1.56, "direct_absorption_at_589_nm_per_μm": 4.7, "efficiency_of_an_ideal_solar_cell_0.5_μm_thick_by_direct_absorption_percent": 24.6}, "structure": {"cell": {"a": 6.941, "b": 9.635, "c": 5.79}, "sites": [["Ca", "2a", 0, 0, 0], ["Ca", "8f", 0.2705, 0.1763, 0.4987], ["Nb", "2b", 0.5, 0, 0.0091], ["N", "4c", 0.2756, 0, 0.2111], ["N", "4e", 0.5, 0.1673, 0.8123], ["F", "4d", 0, 0.2225, 0.8185]], "relaxed_in": "r²SCAN", "starting_structure": "a calculated one from the Alexandria database"}, "ground_state": {"method": "r²SCAN", "program": "dft", "energy_above_hull_meV_per_atom": 83, "magnetic_order": "antiferromagnetic"}, "notes_on_the_results": {"notes": ["Every transition is moved up by 0.37 eV, which makes the least direct gap 1.22 eV, as in HSE06. The band gap in HSE06 is 0.99 eV, and without phonons nothing is absorbed between the two.", "The transition across r²SCAN's least direct gap is weak: its Kane energy 2|p|²/m is 0.65 eV, as a mean over polarisations (2.0 along a, 0.00 along b and 0.00 along c). No transition at that point up to 3.0 eV higher has a mean Kane energy of 1 eV.", "Some polarisation reaches 1 per μm at 1.22 eV, and at 1.52 eV all of them do, a spread of 0.31 eV. By axis, it is first reached at 1.22 eV along a, 1.52 eV along b and 1.43 eV along c.", "Up to 8 eV, the mean ε₂, smoothed by 0.1 eV, has peaks of 5.8 at 1.7 eV, 1.0 at 2.7 eV and 7.4 at 5.6 eV.", "Light of 589 nm lies above the direct gap, so the index there is the real part of a complex one, which we haven't tested and which can change fast with the wavelength. The mean index rises by 0.3982 from 656 to 486 nm, for an Abbe number of 2.2, which doesn't count, since the crystal absorbs at or near those wavelengths.", "The mean indices, the absorption, its onsets and the efficiency are from n and k averaged over the three principal polarisations, whose permittivities are the eigenvalues of the complex tensor. The electronic permittivity is the mean of those eigenvalues in the static limit, and so needn't be the mean index squared. At 589 nm the three polarisations have indices of 1.08, 2.25 and 2.25, and coefficients 4πk/λ of 6.2, 3.4 and 4.5 per μm. Where the polarisations differ much, a real film or powder can be far from their mean, depending on its grains' size and orientation.", "Sunlight (AM1.5G) offers 48.5 mA/cm² above the band gap of 0.99 eV, of which a film 500 nm thick on a mirror, with no reflection at its front, absorbs 38.2 by direct transitions. With only the radiative loss of a perfect absorber with that gap, a film's efficiency would be 24.6%.", "The remaining notes are on the crystal's structure and ground state.", "Each spin is spread over several atoms or lies between them. The spin density's absolute value adds up to 0.94 μB per formula unit, and the moments within atomic spheres, without their signs, to 0.19. The state that counts as parallel spins has a net moment of 1.00 μB per formula unit."]}, "run_times": {"this_property": ["HSE06 single point with band energies (24 atoms, 24 k-points, bands at 4 k-points, spin-polarised): 56 s on 16 vCPUs (Intel Xeon).", "PBEsol+U single point (24 atoms, 8 k-points, spin-polarised): 18 s on 4 vCPUs (Intel Xeon).", "HSE06 single point (24 atoms, 24 k-points, spin-polarised): 6.0 min on 16 vCPUs (Intel Xeon).", "r²SCAN single point with independent-particle optics, 2 runs (24 atoms, 96 k-points, spin-polarised): 5.7 min (1 k-point for the optics, 92 empty bands) and 54 min (140 empty bands, k·p interpolation between the k-points) on 4 vCPUs (Intel Xeon).", "Together these used 5.8 vCPU-hours."]}}